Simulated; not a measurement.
{"formula": "PaUSbN2", "space_group": "I4mm", "property": "Mössbauer parameters", "of": {"nucleus": "121Sb"}, "method": {"name": "r²SCAN", "program": "dft", "known_error": "In our tests its isomer shifts missed 16 measured ones by 0.5 mm/s on average, and its quadrupole couplings missed 83 measured ones of various elements, three of them Sb's, by 10% in the median."}, "notes": ["The parameters are for atoms at rest. Velocities are for the γ ray of 37.13 keV. The coupling is eQVzz, for the ground level's tabulated quadrupole moment Q of −543 mb (Stone, IAEA, INDC(NDS)-0833, 2021).", "The hyperfine field rests on the calculated magnetic order, leaves out its orbital and dipolar parts, and isn't given as a value. At Sb in Pd₂MnSb it was 15% too large (Phys. Rev. C 13, OSTI 7362589).", "The isomer shift is against InSb, from the density at the nucleus by a straight line that is fitted to the measured shifts of 16 sites. In our tests that line put InSb itself at +0.47 mm/s, and not at zero. How well it ranks similar crystals hasn't been tested.", "Spin–orbit coupling is left out, which can move the gradients at and beside Pa, U and Sb. In our tests it moved some heavy elements' by next to nothing, and Bi's in Bi₂Se₃ by over half.", "The gradients are those of the magnetic state, whose order, uneven filling of the orbitals or slight distortion can give a site a gradient or an asymmetry that the structure's symmetry forbids.", "The remaining notes are on the crystal's structure and ground state.", "Few compounds of Pa have been made, so a missing competing phase is likelier than usual.", "A partly filled 5f shell has several states in r²SCAN, and a calculation can end in one that is up to 0.1 eV per atom above the lowest, with another gap and another ranking of the magnetic orders. In our tests, r²SCAN's volumes for metals with moments on uranium ran from 4% too small to 7% too large. In our tests against measurement, r²SCAN bound U₂N₃ too strongly, by 0.12 to 0.15 eV per atom, though it had UN's formation energy right.", "DFT can miss strong correlation in the 5f bands of protactinium and uranium, so the real states at the Fermi level may be quite different.", "r²SCAN can give a metal moments that are too large, or that the real one lacks, and can choose the wrong order."], "caution": "The crystal's structure or ground state is in some doubt; see the notes after the results.", "structure": {"cell": {"a": 3.923, "c": 12.513}, "sites": [["Pa", "2a", 0, 0, 0], ["U", "2a", 0, 0, 0.3151], ["Sb", "2a", 0, 0, 0.6582], ["N", "4b", 0, 0.5, 0.4124]], "relaxed_in": "r²SCAN", "starting_structure": "a calculated one from the Alexandria database"}, "values": {"sites": {"Sb": {"isomer_shift_mm_per_s": 0.81, "quadrupole_coupling_mm_per_s": 2.33, "Vzz_1e21_V_per_m2": -5.31, "asymmetry": 0.12, "Vzz_axis": "along c", "contact_hyperfine_field_T": null}}}, "ground_state": {"method": "r²SCAN", "program": "dft", "energy_above_hull_meV_per_atom": 0, "magnetic_order": "ferromagnetic", "kind_of_order_is_decided_in_this_method": false}, "notes_on_the_results": {"notes": ["At Sb the calculation gives a contact hyperfine field of −7.4 T, counted as positive along the crystal's net spin moment.", "By Löwdin's projections, Sb's valence shell holds 1.50 s and 3.60 p electrons, of which the p orbital along the axis of Vzz holds 1.22 electrons, and the two across it 1.19 each on average. These counts move charge from anions to cations, so they compare only between sites with like neighbours, and to about 0.03 electron. In our tests an imbalance of under 0.2 electron followed the gradient poorly. In a few test crystals an s electron was worth about −19 mm/s of shift, and a p electron +1.", "The remaining notes are on the crystal's structure and ground state.", "The ground state's moments on uranium are the spins alone, without the orbital moments that spin–orbit coupling brings. The real moments on uranium, and their order, may be quite different, and in many such metals they vanish.", "The magnetic order is undecided, since an order that lay near or below parallel spins in rougher runs has no final run on this structure.", "A distortion to a lower symmetry strains the crystal by up to 0.3%, which is averaged out in the structure that is given.", "The ground state's bands, in r²SCAN, touch or overlap only slightly, and that functional can close a real gap.", "Spin–orbit coupling takes the ground state's density of states at the Fermi level from 0.12 to 0.29 per eV per atom."]}, "run_times": {"this_property": ["r²SCAN single point with electric field gradients, 2 runs (20 atoms, spin-polarised): 10 min (240 k-points) and 24 min (480 k-points) on 16 vCPUs (Intel Xeon).", "r²SCAN single point (20 atoms, 288 k-points, spin-polarised): 17 min on 16 vCPUs (Intel Xeon).", "Together these used 13 vCPU-hours."]}}